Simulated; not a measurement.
{"film": "HfN", "face": "HfN(100)", "precursor": "HfCpCl3", "co_reactants": ["(CH3)3CNH2"], "abbreviations": {"CpH": "cyclopentadiene, C5H6", "Cp": "cyclopentadienyl, C5H5"}, "about": "A calculated cycle of thermal atomic layer deposition (ALD), in growth on one face of the film itself, so it says nothing of nucleation on another material. Its values are calculated, and use a measurement only where they say so. The precursor and the process may never have been tried, and volatility wasn't calculated. * marks an adsorbed species, (g) a gas and (s) a solid. Formulas show which atoms are joined, and no multiple bonds.", "caveat": "In rev-vdW-DF2's tests of this slab with Cl, CO and an adatom, a finer k-mesh than the energies' moved an energy of adsorption by up to 0.02 eV (1.1%), a wider cell (where the site was the same) by 0.01 eV (0.6%), and more held layers by 0.07 eV (3.0%), where the percentages are of those energies' mean size. Its low work function can bring the program's warning of density in the vacuum, but 7.5 Å more vacuum moved the energies of NH₃, NH₂ and Br by at most 0.001 eV (0.1% of their binding). Vibrations are taken on a rigid slab, so by the reduced mass the stretch of a bond to one of its N, other than H's, can be a quarter or more too low.", "series": ["Thermal ALD on HfN(100) with (CH3)3CNH2, in which the metal's precursor changes", "Thermal ALD on HfN(100) from HfCpCl3, in which the co-reactant changes", "Thermal ALD from HfCpCl3 and (CH3)3CNH2, in which the film or its face changes"], "conditions": "HfCpCl3 at 10 Pa for 2 s, then (CH3)3CNH2 at 100 Pa for 10 s, each followed by 5 s in vacuum.", "method": {"slab": "The slab was cut from the crystal at rev-vdW-DF2's lattice (a = 4.529 Å), and is 6.9 Å thick, with its lowest 50% of atoms held and Hf and N outermost. In rev-vdW-DF2 it had the lowest surface energy of 6 endings with the film's own formula, of 6 low-index faces that aren't polar, each in its smallest cell.", "dft": "Plane-wave PAW DFT in our DFT code. Each adsorbed fragment and each step was calculated alone on a slab about 11 to 14 Å wide. Learned potentials proposed poses and paths, and rev-vdW-DF2 gave the structures and the adsorbates' harmonic vibrations. r²SCAN+rVV10, optB88-vdW and RPBE are single points on those. optB88-vdW is close kin to rev-vdW-DF2, so their agreement shows little. RPBE has no dispersion, and can leave a molecule unbound on those structures, which acts as a false barrier to its landing, so its kinetics means little for bulky precursors.", "network": "The steps were listed by rule: the loss of each ligand, the scissions of small fragments, chosen transfers of H and of ligands, and the ways to volatile products. A step outside that list may be faster. A metal complex or silane that any of our cycles doses is taken only in the pose in which it lands, even where a step makes it on the face. Some have a form that is lower by 0.2 to about 2 eV, so such a step can be far too slow. A larger ligand breaks down only by the one or two routes that a rough search with the learned potential PET-MAD found easiest, and takes H in one order. That choice matters: for one Ru precursor, adding other cycles' carbon fragments cut the growth 7 to 600 times, and the precursor's own deposition thousands of times. On a nitride the metal can also take one NH3, or a fragment of it, which may have fewer H as ligands leave. It keeps that while its other ligands leave in one assumed order. The metal and its N then join a nitride as at a kink, bare or with one adsorbed O, or in the further run with one halogen, and nitrides can grow in every run. No N bridges two adsorbed metal atoms, and the slab's own N can be bonded to, but leaves only by way of the solid. An amine or a hydrazine gives the metal N only by breaking on the face. For crowding, species with only N, H and the metal count as a co-reactant's, whichever reactant brought their N.", "rates": "Harmonic transition-state theory, on the adsorbates' own modes less a saddle's lowest, with those under 50 cm⁻¹ raised to that, and ideal gases with their full entropy. There's no tunnelling, and equivalent paths count once. Diffusion and a molecule's landing in its adsorbed state are assumed to have no barrier. An atom joins or leaves a solid, with no barrier, as a bare adatom. On a flat face a lone one usually lies well above the solid, so the last ligand may leave more easily at a real step or island. A metal atom can also do so with one of the face's O, as at a kink, and in a further run with one halogen. Either can give etching, which may or may not be real. Where DFT's layers of a compound film's own elements, or of Al or Zn, gather into islands, atoms also pass straight between those and the solids, which can speed etching as well as growth, though a step's values are a lone adatom's. Other atoms first have to leave theirs.", "simulation": "Our own mean-field rate equations, with 15 sites a nm² and nothing fitted to measurements, ran from the clean face for up to 100 cycles. Residues can go on building up for thousands, so even a growth that isn't marked as still changing may later fall, or stop. By-products never return, one with a metal, Si or B but no C or H leaves no faster than its vapour pressure in that functional allows (where it isn't also a reactant, and the calculated solids and 100 Pa of O2 can make it up; RPBE's is often many powers of ten above the others', and can give false etching), and the face keeps its structure. In a cycle, residues stay on top and block the face, and a solid that their chemical potentials favour is only noted. The precursor was also run by itself, on the steps that all its cycles on this face share, and once more with its metal's carbides, nitrides, oxides and phosphides free to grow and one atomic layer of the film within reach. Any carbon of its own can also become graphite, with no barrier, in a third such run, and in no other. In those three its own O, and its N except on a nitride, are crowded as its other fragments are. No other solid has a surface of its own, so the model can miss the growth of an oxide that ends a real window. The cycles ended sooner only where they repeated exactly, or were very slow to integrate. Any others are marked as still changing if their deposit varied by over 5% plus 0.005 atoms a nm² in the last 30, unless they swing. A swing's mean can depend on the time steps. The metal and each calculated compound of the film's two elements can grow, with no barrier to nucleation or to mixing, though a bare metal atom reaches a compound only through its pure solid, and one atomic layer of the earlier film can react in each cycle, or in the whole of a reactant's run by itself. Many windows rest on that depth. Bare foreign adatoms that are under 1e-20 a site name no solid, unless the face also holds islands of them, or bare carbon chains.", "crowding": "A fragment's binding weakens as in DFT's layers of it, or of one with the same two or more atoms other than H, and steeply beyond the densest, which a small cell can make too sharp for a large ligand. Any other, and NH3, is raised by the layer's spreading pressure times its van der Waals footprint, and if it's volatile by at most its binding. Any attraction in DFT's layers is left out, unless single atoms gather into islands. A gas with a calculated vapour pressure counts as volatile above 1e-4 Pa, a sharp switch that can itself start or stop the growth. Only this cycle's own layers lend their curves, so another cycle on this face may crowd the same fragment differently. A molecule that may lie on top of the layer takes almost no room, so one that evaporates slowly can pile up past a layer. A metal complex's saddle is raised as its reactants are, and any other by the mean of its two sides. There are no hydrogen bonds between unlike species, so NH3 and H2O are hindered too much. In 5678 of our rev-vdW-DF2 calculations of a fragment or a saddle in a layer of another, made after this rule was chosen, the mean rise was 0.52 eV, and 0.80 eV by this rule, whose mean error was 0.50 eV (77% of the rises' mean size). 40% of those layers were of O, CO, Cl or F, and 75% on pure metals. A full layer can jam, since a step's products need their whole size in it, which can give a false lack of growth. Growth can be very sensitive to those sizes: making one residue 7% smaller cut one cycle's a hundredfold, and giving fragments that differ only in H their own sizes, in place of one, moved some onsets by over 200 K, in several functionals alike. The model also assumes that H crowds only H, that bare metal atoms crowd only each other, that a co-reactant's own O, N, halogen, Si, B, Al or Zn species crowd only each other (but for O beside a halide or oxide precursor), and that all the rest crowd each other. In DFT's layers those groups do crowd each other. The assumption stands in for a real layer's defects and for reactions on top of it, so the groups' amounts can add up to more than a real face holds. One further run has a single group. Where a layer was calculated in two cells, and its lone fragment binds more strongly in the wider one than in the narrower, that gain is left out, as is any smaller repulsion."}, "checks_against_measurements": ["This model missed our pass mark against published processes (70% of each outcome right, and temperatures within 50 K, better than guessing their median and 75% in order). So did an earlier version, whose cases guided its changes. It ran at its own doses, on flat faces, and is fitted to no case, but wasn't built blind to any. Growth counted, self-limited or not, at any temperature that the paper tried, unless one foreign solid stayed favoured. The figures are rev-vdW-DF2's. Its new cases are too few for a pass. Of 6 processes that grew the metal, it grew it in 3, but all of those are just old cases with one more dose. In 6 that grew an oxide or a nitride, it grew no metal, but nothing else either. For 7 precursors, its temperatures of decomposition were a mean 219 K from the published ones (42% of the absolute temperature; +162 K with its sign), or 120 K (23%; +40 K) if their carbon can become graphite, against 85 K for guessing their median. Many of the published ones are only upper bounds, and one is disputed. On the old cases, which are no test of the changes, it grew the metal in 19 of the 24 that did (RPBE in 4, and rev-vdW-DF2 in 2 if every adsorbate crowds every other), and wrongly in 3 of the 11 that didn't. It was off by 78 K (16%; +58 K) in 18 lowest reported temperatures of growth, against 47 K for guessing, and by 267 K (50%; +255 K) in 8 of decomposition, or 126 K (24%; +37 K) with graphite, against 86 K. Temperatures outside 50 to 650 °C count as those ends, and without graphite 9 of the 15 precursors didn't decompose below 650 °C. Most of the processes that grew the metal burn the ligands of Ru, Rh or Ir, and none confirms the model's growth from a chloride, or of a silicide or an aluminide.", "The model also missed our pass mark on published processes for Co, Cu, Ni, Pt, W and four nitrides, with no silicide or aluminide among them. They were listed beforehand, but the model was then changed after runs on closely related cycles, and a few weren't calculated. In rev-vdW-DF2 it grew the metal in 13 of 15 that did (7 if every adsorbate crowds every other, and 4 in RPBE), though two of those were only a Cu precursor's own decomposition. The count stayed at 13 until more of nitrogen's steps were added, which made it 14, but that came after these results had been seen, so the gain is no test. It grew the metal in just 2 of 12 more that had been set aside as poorer tests. It grew a conducting nitride in 2 of 10 that did, and only from 450 °C. Of 28 that gave an oxide, another nitride or nothing, it wrongly grew the conductor in 11 (4 with that crowding), and nothing in 14. With O₂ or O₃ as the only co-reactant, all 12 processes of Co, Cu, Ni and W really gave oxides, but it gave the metal in 7. It was off by a mean 122 K (23% of the absolute temperature; +89 K with its sign) in 11 lowest reported temperatures of growth, most of all on the nitrides, against 79 K for guessing their median. In 11 temperatures of decomposition, many only bounds and none on Cu or Ni, it was off by 264 K (51%; +264 K), or 135 K (26%; +84 K) with graphite, against 66 K. Those figures count as 650 °C the 2 that didn't grow below that, and the 7 that didn't decompose (1 with graphite).", "Against the tabulated enthalpies of 26 whole reactions of 12 precursors (halides, carbonyls and RuO₄), for each molecule of precursor, the mean absolute error was 1.57 eV (47% of the mean size) in rev-vdW-DF2, 1.59 (47%) in r²SCAN+rVV10, 1.94 (57%) in optB88-vdW and 1.76 (52%) in RPBE. Every one was too far uphill in every method, so the methods' spread doesn't show this error. VASP repeated three of them in all but RPBE, and was a further 0.05 to 0.36 eV uphill (2% to 13% of the error). In rev-vdW-DF2, 93 differences between them of over 0.3 eV (5.1 on average) were 15% off, and 95% had the right sign. So rev-vdW-DF2 missed our pass mark (0.5 eV and 15%). For 3 that burn two precursors' ligands, the mean absolute error was 5.53 eV (8.9% of the mean size) in rev-vdW-DF2, 4.46 (7.1%) in r²SCAN+rVV10, 5.67 (9.1%) in optB88-vdW and 4.88 (7.8%) in RPBE. So rev-vdW-DF2 missed our pass mark (the same).", "Against 15 barriers of small molecules on Ru, Rh, Ir and NiAl, derived from measurements (three are those of functionals that match molecular beams, one of them RPBE), the mean absolute error was 0.41 eV (46% of the mean size) in rev-vdW-DF2, 0.50 (55%) in r²SCAN+rVV10, 0.35 (39%) in optB88-vdW and 0.16 (18%) in RPBE. On average rev-vdW-DF2 put the 7 from the gas 0.56 eV (77%) too low, the 5 splittings on the surface 0.29 eV (31%) too low and the 3 recombinations 0.28 eV (22%) too high. In rev-vdW-DF2, 29 differences between them of over 0.2 eV (0.87 on average) were 58% off, and 86% had the right sign. So rev-vdW-DF2 missed our pass mark (0.2 eV and 25%, with differences under 50% off and 85% right in sign). RPBE met it. Trends between faces are barely tested. No measured case had a halogen, a precursor or a large ligand, or was on Mo or a silicide.", "Against 9 binding energies of H, O and small molecules on Ru, Rh and Ir, derived from measurements, the mean absolute error was 0.33 eV (29% of the mean size) in rev-vdW-DF2, 0.49 (43%) in r²SCAN+rVV10, 0.33 (29%) in optB88-vdW and 0.29 (25%) in RPBE. In rev-vdW-DF2, all of them were too strong. RPBE's error is mostly that of NH₃ and two alkanes, which it binds too weakly or not at all. In rev-vdW-DF2, 7 differences between them of over 0.2 eV (0.61 on average) were 25% off, and 100% had the right sign. So rev-vdW-DF2 missed our pass mark (0.2 eV and 25%, with differences under 50% off and 85% right in sign). Trends between faces are barely tested. No measured case had a halogen, a precursor or a large ligand, or was on Mo or a compound."], "this_network": {"fragments": 133, "steps": {"with a saddle": 226, "with no saddle on their lowest proposed path": 7, "with an estimated top": 21, "dropped, since a fragment of theirs falls apart by itself": 2, "left out for want of a value": 3}, "layers": 15, "left_out": ["Hf(NH3)CpCl2* → Hf(HCl)(NH2)CpCl*", "HfCp(NH)Cl* + H* → HfCp(NH)* + HCl*", "HfCl2* + H* → HfCl* + HCl*"]}, "how_steps_are_given": "Each functional's list is the reaction energy and the barrier (electronic, in eV), and log10 of the rate constant per second at 200, 300 and 400 °C. All are for the bare face, and count from reactants that lie apart, so crowding changes them. A rate is the constant times each reactant's coverage, and a landing's is for one site at its dose's pressure. The bonds and the prefactor are rev-vdW-DF2's, and the prefactor goes with the electronic barrier at 300 °C. The lists of fastest steps rank only scissions, chosen transfers and desorption, and not additions or most other reverse steps, which may be faster.", "cycle": {"simulation": "rev-vdW-DF2's at 625 °C", "outcome": "self-limited growth, off the film's composition, with solid C favoured; the precursor by itself deposits more if its residues can form HfC", "its last cycle's balance for each Hf atom, to two figures, without traces but with side reactions, which an endless supply of gas can make huge": "3.8 HfCpCl3(g) + 59 (CH3)3CNH2(g) → 0.56 HfN(s) + 0.43 Hf(s) + 2.8 HfCl4(g) + 6.2 CH3C(CH2)CH3(g) + 50 CH3C(CH3)NH(g) + 5.7 CH2CCH2(g) + 4 C2H4(g) + 18 C2H2(g) + 6.3 HCN(g) + 73 H2(g) + 10 CH3(g) + 0.057 CH4(g) + 0.22 HCl(g) + 1.3 NH3(g)", "route": "One closed route along that cycle's net flows, for one unit of HfN. Others run beside it, so its net reaction needn't be the balance.", "net": {"reaction": "HfCpCl3(g) + (CH3)3CNH2(g) → HfN(s) + CH3C(CH2)CH3(g) + 5/2 C2H2(g) + 3 HCl(g)", "electronic energy, and free energy at 200, 300 and 400 °C with each gas at 1 bar, in eV": {"rev-vdW-DF2": [8.67, 4.84, 4.17, 3.5], "r²SCAN+rVV10": [9.3, 5.47, 4.81, 4.13], "optB88-vdW": [8.6, 4.78, 4.11, 3.44], "RPBE": [8.32, 4.49, 3.82, 3.15]}, "agreement": "The functionals agree on the sign at 300 °C, where they differ by up to 0.99 eV, or 23% of its mean size."}, "doses": [{"dose": "HfCpCl3", "sum": "HfCpCl3(g) → Hf(s) + 5/2 C2H2(g) + 3 Cl*", "steps": [{"step": "HfCpCl3(g) → HfCpCl3*", "rev-vdW-DF2": [-3.48, 0.0, 3.6, 3.6, 3.6], "r²SCAN+rVV10": [-4.06, 0.0, 3.6, 3.6, 3.6], "optB88-vdW": [-3.67, 0.0, 3.6, 3.6, 3.6], "RPBE": [-1.44, 0.0, 3.6, 3.6, 3.6]}, {"step": "HfCpCl3* → Hf(cyclo[CCHCHCHCH])Cl3* + H*", "rev-vdW-DF2": [-0.67, 1.0, 3.4, 5.0, 6.2], "r²SCAN+rVV10": [-0.95, 0.97, 3.7, 5.2, 6.3], "optB88-vdW": [-0.85, 1.0, 3.4, 5.0, 6.1], "RPBE": [-0.53, 1.08, 2.5, 4.3, 5.5], "bonds_at_the_saddle": "C–H 1.57 Å", "log10_prefactor": 13.8}, {"step": "Hf(cyclo[CCHCHCHCH])Cl3* → HfCl3* + cyclo[CCHCHCHCH]*", "rev-vdW-DF2": [1.5, -11.3, -7.0, -4.0], "r²SCAN+rVV10": [1.35, -11.4, -7.0, -4.0], "optB88-vdW": [1.47, 2.31, -10.9, -6.6, -3.6], "RPBE": [1.27, 2.17, -9.4, -5.5, -2.7], "bonds_at_the_saddle": "Hf–C 4.42 Å", "log10_prefactor": 13.7}, {"step": "cyclo[CCHCHCHCH]* → CHCHCHCCH*", "rev-vdW-DF2": [1.17, 1.93, -6.5, -3.1, -0.7], "r²SCAN+rVV10": [1.18, 1.88, -5.9, -2.6, -0.3], "optB88-vdW": [1.04, 1.87, -5.8, -2.5, -0.2], "RPBE": [0.91, 2.01, -7.4, -3.8, -1.3], "bonds_at_the_saddle": "C–C 2.31 Å", "log10_prefactor": 13.9}, {"step": "CHCHCHCCH* → CHCHCH* + CHC*", "rev-vdW-DF2": [0.44, 0.87, 3.5, 5.0, 6.1], "r²SCAN+rVV10": [0.07, 0.62, 6.2, 7.2, 8.0], "optB88-vdW": [0.33, 0.81, 4.2, 5.6, 6.6], "RPBE": [0.47, 1.07, 1.3, 3.2, 4.6], "bonds_at_the_saddle": "C–C 2.18 Å", "log10_prefactor": 12.7}, {"step": "HfCl3* → HfCl2* + Cl*", "rev-vdW-DF2": [-0.12, 0.38, 8.5, 9.2, 9.7], "r²SCAN+rVV10": [-0.12, 0.46, 7.7, 8.6, 9.2], "optB88-vdW": [-0.18, 0.33, 9.0, 9.6, 10.1], "RPBE": [-0.29, 0.38, 8.5, 9.2, 9.7], "bonds_at_the_saddle": "Hf–Cl 3.42 Å", "log10_prefactor": 12.6}, {"step": "HfCl2* → HfCl* + Cl*", "rev-vdW-DF2": [0.98, 1.28, -0.8, 1.6, 3.2], "r²SCAN+rVV10": [0.82, 1.34, -1.4, 1.1, 2.8], "optB88-vdW": [0.91, 1.24, -0.3, 2.0, 3.6], "RPBE": [0.75, 1.25, -0.5, 1.9, 3.5], "bonds_at_the_saddle": "Hf–Cl 3.89 Å", "log10_prefactor": 12.9}, {"step": "CHCHCH* → CHCHC* + H*", "rev-vdW-DF2": [0.66, 1.49, -1.9, 0.7, 2.5], "r²SCAN+rVV10": [0.67, 1.68, -3.9, -1.0, 1.1], "optB88-vdW": [0.69, 1.64, -3.4, -0.6, 1.5], "RPBE": [0.74, 1.8, -5.1, -2.0, 0.2], "bonds_at_the_saddle": "C–H 1.64 Å", "log10_prefactor": 13.8}, {"step": "CHCHC* → CHC* + CH*", "rev-vdW-DF2": [0.93, 1.9, -6.2, -2.7, -0.3], "r²SCAN+rVV10": [0.82, 1.94, -6.7, -3.2, -0.7], "optB88-vdW": [0.83, 1.81, -5.3, -2.0, 0.3], "RPBE": [0.89, 1.89, -6.1, -2.7, -0.3], "bonds_at_the_saddle": "C–C 2.03 Å", "log10_prefactor": 13.9}, {"step": "HfCl* → Hf* + Cl*", "rev-vdW-DF2": [0.58, 0.78, 4.3, 5.8, 6.8], "r²SCAN+rVV10": [0.54, 0.81, 4.0, 5.5, 6.6], "optB88-vdW": [0.52, 0.73, 4.8, 6.2, 7.1], "RPBE": [0.47, 0.8, 4.1, 5.6, 6.6], "bonds_at_the_saddle": "Hf–Cl 3.58 Å", "log10_prefactor": 12.6}, {"step": "CH* → C* + H*", "times": "1/2", "rev-vdW-DF2": [0.18, 1.24, 1.9, 3.9, 5.4], "r²SCAN+rVV10": [-0.04, 1.26, 1.7, 3.8, 5.3], "optB88-vdW": [0.05, 1.2, 2.3, 4.3, 5.7], "RPBE": [0.05, 1.25, 1.8, 3.9, 5.4], "bonds_at_the_saddle": "C–H 1.86 Å", "log10_prefactor": 14.9}, {"step": "CH* + C* → CHC*", "times": "1/2", "rev-vdW-DF2": [-1.62, 1.02, 2.1, 4.0, 5.3], "r²SCAN+rVV10": [-1.55, 1.12, 1.1, 3.2, 4.6], "optB88-vdW": [-1.77, 0.99, 2.5, 4.3, 5.6], "RPBE": [-1.93, 1.01, 2.3, 4.2, 5.5], "bonds_at_the_saddle": "C–C 2.46 Å", "log10_prefactor": 13.0}, {"step": "CHC* + H* → C2H2*", "times": "5/2", "rev-vdW-DF2": [-0.04, 0.88, 3.6, 5.2, 6.3], "r²SCAN+rVV10": [0.08, 1.04, 2.0, 3.9, 5.2], "optB88-vdW": [0.02, 0.99, 2.5, 4.3, 5.5], "RPBE": [-0.09, 1.02, 2.1, 4.0, 5.3], "bonds_at_the_saddle": "C–H 1.63 Å", "log10_prefactor": 13.0}, {"step": "C2H2* → C2H2(g)", "times": "5/2", "rev-vdW-DF2": [1.79, 1.79, -2.4, 0.9, 3.1], "r²SCAN+rVV10": [2.25, 2.25, -7.3, -3.2, -0.3], "optB88-vdW": [1.96, 1.96, -4.2, -0.6, 1.9], "RPBE": [1.44, 1.44, 1.3, 3.9, 5.7], "log10_prefactor": 16.6}, {"step": "Hf* → Hf(s)", "reaction_energy_eV": {"rev-vdW-DF2": -2.29, "r²SCAN+rVV10": -2.27, "optB88-vdW": -2.17, "RPBE": -2.42}}]}, {"dose": "(CH3)3CNH2", "sum": "Hf(s) + (CH3)3CNH2(g) + 3 Cl* → HfN(s) + CH3C(CH2)CH3(g) + 3 HCl(g)", "steps": [{"step": "(CH3)3CNH2(g) → (CH3)3CNH2*", "rev-vdW-DF2": [-1.27, 0.0, 5.0, 4.9, 4.9], "r²SCAN+rVV10": [-1.45, 0.0, 5.0, 4.9, 4.9], "optB88-vdW": [-1.4, 0.0, 5.0, 4.9, 4.9], "RPBE": [-0.29, 0.0, 3.3, 3.0, 2.8]}, {"step": "(CH3)3CNH2* → CH3C(CH3)CH3* + NH2*", "rev-vdW-DF2": [-0.75, 1.32, 1.0, 3.2, 4.7], "r²SCAN+rVV10": [-1.1, 1.2, 2.2, 4.2, 5.6], "optB88-vdW": [-0.92, 1.23, 1.9, 3.9, 5.4], "RPBE": [-0.69, 1.32, 0.9, 3.1, 4.7], "bonds_at_the_saddle": "C–N 2.26 Å", "log10_prefactor": 14.8}, {"step": "CH3C(CH3)CH3* → CH3C(CH2)CH3* + H*", "rev-vdW-DF2": [0.32, 1.36, 0.0, 2.3, 4.0], "r²SCAN+rVV10": [0.04, 1.48, -1.3, 1.3, 3.1], "optB88-vdW": [0.18, 1.35, 0.1, 2.4, 4.1], "RPBE": [0.25, 1.46, -1.1, 1.4, 3.2], "bonds_at_the_saddle": "C–H 1.79 Å", "log10_prefactor": 14.3}, {"step": "CH3C(CH2)CH3* → CH3C(CH2)CH3(g)", "rev-vdW-DF2": [0.9, 0.9, 7.3, 9.0, 10.1], "r²SCAN+rVV10": [1.37, 1.37, 2.3, 4.8, 6.6], "optB88-vdW": [1.1, 1.1, 5.1, 7.2, 8.6], "RPBE": [0.03, 0.03, 13.0, 13.1, 13.1], "log10_prefactor": 16.9}, {"step": "NH2* → NH* + H*", "times": "2", "rev-vdW-DF2": [0.66, 1.87, -4.5, -1.3, 0.9], "r²SCAN+rVV10": [0.42, 1.88, -4.6, -1.5, 0.8], "optB88-vdW": [0.47, 1.81, -3.8, -0.8, 1.4], "RPBE": [0.33, 1.72, -2.9, 0.0, 2.0], "bonds_at_the_saddle": "N–H 1.61 Å", "log10_prefactor": 15.1}, {"step": "2 NH* → NH2* + N*", "rev-vdW-DF2": [0.31, 0.72, 5.0, 6.1, 6.9], "r²SCAN+rVV10": [0.36, 0.76, 4.6, 5.8, 6.7], "optB88-vdW": [0.39, 0.82, 3.9, 5.3, 6.2], "RPBE": [0.72, 1.11, 0.9, 2.7, 4.0], "bonds_at_the_saddle": "N–H 1.33 Å, N–H 1.31 Å", "log10_prefactor": 12.5}, {"step": "Hf(s) + N* → HfN(s)", "reaction_energy_eV": {"rev-vdW-DF2": -4.07, "r²SCAN+rVV10": -3.94, "optB88-vdW": -3.93, "RPBE": -3.53}}, {"step": "Cl* + H* → HCl(g)", "times": "3", "note": "No minimum was found for HCl*, whose pieces stand for it.", "rev-vdW-DF2": [2.85, 2.85, -15.3, -10.0, -6.4], "r²SCAN+rVV10": [3.38, 3.38, -20.9, -14.7, -10.3], "optB88-vdW": [3.08, 3.08, -17.7, -12.1, -8.1], "RPBE": [2.63, 2.63, -12.9, -8.1, -4.7], "log10_prefactor": 15.0}]}]}, "competing_reactions": {"fastest_steps_of_each_reactant_and_ligand": {"HfCpCl3*": [{"step": "HfCpCl3* → HfCpCl2* + Cl*", "rev-vdW-DF2": [-0.01, 0.31, 9.4, 9.9, 10.3], "r²SCAN+rVV10": [-0.07, 0.32, 9.3, 9.9, 10.3], "optB88-vdW": [-0.04, 0.3, 9.5, 10.0, 10.4], "RPBE": [-0.37, 0.3, 9.5, 10.0, 10.4], "bonds_at_the_saddle": "Hf–Cl 3.34 Å", "log10_prefactor": 12.7}, {"step": "HfCpCl3* → HfCl3* + (Cp)*", "note": "Its top is the highest of several saddles.", "rev-vdW-DF2": [0.46, 0.81, 5.1, 6.5, 7.6], "r²SCAN+rVV10": [0.33, 0.84, 4.8, 6.3, 7.3], "optB88-vdW": [0.39, 0.73, 5.9, 7.2, 8.1], "RPBE": [0.44, 0.81, 5.2, 6.6, 7.6], "bonds_at_the_saddle": "Hf–C 2.35 Å", "log10_prefactor": 13.7}, {"step": "HfCpCl3* → Hf(cyclo[CCHCHCHCH])Cl3* + H*", "values": "as above"}, {"step": "HfCpCl3* → HfCpCl3(g)", "rev-vdW-DF2": [3.48, 3.48, -17.2, -10.9, -6.5], "r²SCAN+rVV10": [4.06, 4.06, -23.4, -16.0, -10.9], "optB88-vdW": [3.67, 3.67, -19.3, -12.6, -8.0], "RPBE": [1.44, 1.44, 4.5, 7.0, 8.8], "log10_prefactor": 19.7}], "(CH3)3CNH2*": [{"step": "(CH3)3CNH2* → (CH3)3CNH2(g)", "rev-vdW-DF2": [1.27, 1.27, 4.2, 6.4, 7.9], "r²SCAN+rVV10": [1.45, 1.45, 2.3, 4.8, 6.5], "optB88-vdW": [1.4, 1.4, 2.9, 5.3, 6.9], "RPBE": [0.29, 0.29, 13.0, 13.1, 13.1], "log10_prefactor": 17.6}, {"step": "(CH3)3CNH2* → (CH3)3CNH* + H*", "rev-vdW-DF2": [-0.41, 0.98, 3.6, 5.2, 6.3], "r²SCAN+rVV10": [-0.73, 0.95, 4.0, 5.4, 6.5], "optB88-vdW": [-0.58, 1.03, 3.1, 4.8, 5.9], "RPBE": [-0.6, 1.08, 2.6, 4.3, 5.5], "bonds_at_the_saddle": "N–H 1.47 Å", "log10_prefactor": 13.8}, {"step": "(CH3)3CNH2* → CH3C(CH3)CH3* + NH2*", "values": "as above"}], "(Cp)*": [{"step": "(Cp)* → cyclo[CCHCHCHCH]* + H*", "rev-vdW-DF2": [0.37, 1.6, -3.6, -0.8, 1.1], "r²SCAN+rVV10": [0.07, 1.48, -2.3, 0.2, 2.0], "optB88-vdW": [0.23, 1.56, -3.1, -0.5, 1.4], "RPBE": [0.3, 1.57, -3.2, -0.5, 1.3], "bonds_at_the_saddle": "C–H 1.68 Å", "log10_prefactor": 13.2}]}, "the_precursor_alone": {"about": "One dose and purge of the precursor on the clean face at 400 °C, in rev-vdW-DF2's simulation.", "gases_given_off_less_taken_up_per_nm2": {"HfCpCl3(g)": -1.6, "H2(g)": 0.81}, "left_on_each_nm2": {"Hf(cyclo[CCHCHCHCH])Cl3*": 1.6}, "one_of_its_routes": "HfCpCl3(g) → Hf(cyclo[CCHCHCHCH])Cl3* + 1/2 H2(g)", "steps": [{"step": "HfCpCl3(g) → HfCpCl3*", "values": "as above"}, {"step": "HfCpCl3* → Hf(cyclo[CCHCHCHCH])Cl3* + H*", "values": "as above"}, {"step": "2 H* → H2*", "times": "1/2", "rev-vdW-DF2": [0.57, 1.15, 0.9, 3.0, 4.5], "r²SCAN+rVV10": [0.92, 1.37, -1.5, 1.1, 2.9], "optB88-vdW": [0.73, 1.28, -0.5, 1.8, 3.5], "RPBE": [0.76, 1.35, -1.2, 1.3, 3.0], "bonds_at_the_saddle": "H–H 1.17 Å", "log10_prefactor": 13.1}, {"step": "H2* → H2(g)", "times": "1/2", "rev-vdW-DF2": [0.15, 0.15, 12.4, 12.5, 12.6], "r²SCAN+rVV10": [0.22, 0.22, 11.7, 11.9, 12.1], "optB88-vdW": [0.16, 0.16, 12.3, 12.5, 12.5], "RPBE": [-0.05, 0.0, 13.0, 13.1, 13.1], "log10_prefactor": 13.9}]}, "by_thermodynamics": {"about": "Each reactant's most favourable overall reaction by itself or with the film, whatever its rate, among the calculated solids and this network's gases, by rev-vdW-DF2's free energy at 300 °C.", "HfCpCl3": {"reaction": "HfCpCl3(g) → 1/4 HfC(s) + 7/2 C(s) + 3/4 HfCl4(g) + 5/4 CH4(g)", "electronic energy, and free energy at 200, 300 and 400 °C with each gas at 1 bar, in eV": {"rev-vdW-DF2": [-1.41, -1.97, -2.07, -2.16], "r²SCAN+rVV10": [-1.4, -1.96, -2.06, -2.15], "optB88-vdW": [-1.45, -2.01, -2.11, -2.2], "RPBE": [-1.06, -1.62, -1.72, -1.81]}, "agreement": "The functionals agree on the sign at 300 °C, where they differ by up to 0.39 eV, or 20% of its mean size."}, "(CH3)3CNH2": {"reaction": "3 HfN(s) + (CH3)3CNH2(g) → Hf3N4(s) + 5/4 C(s) + 11/4 CH4(g)", "electronic energy, and free energy at 200, 300 and 400 °C with each gas at 1 bar, in eV": {"rev-vdW-DF2": [-1.44, -2.64, -2.84, -3.03], "r²SCAN+rVV10": [-1.83, -3.02, -3.22, -3.42], "optB88-vdW": [-1.67, -2.86, -3.06, -3.26], "RPBE": [-1.28, -2.48, -2.68, -2.87]}, "agreement": "The functionals agree on the sign at 300 °C, where they differ by up to 0.54 eV, or 18% of its mean size."}}, "decomposition_in_the_gas": {"method": "Single points in Gaussian bases in our DFT code, on PBE0-D3(BJ) structures, for the single steps that a search with the learned potential OrbMol-v2 found likeliest. Saddles have transition-state theory's rates, and bonds that break without one a ceiling, from rejoining at every collision. The rates are for 10 Pa of the vapour in 100 Pa of N2, and are forward ones alone, so less is lost where the products rejoin. Surfaces, chains and routes of several steps aren't counted, and can be far faster. Against 5 measured rates of silanes' and aluminium alkyls' eliminations at high pressure, the rates were off by a mean factor of 18.1 in ωB97M-V, 19.8 in PBE0-D3(BJ) and 86.0 in r²SCAN-D4. As free-energy barriers, in ωB97M-V, 8 differences between them of over 0.2 eV (0.68 on average) were 29% off, and 100% had the right sign. So ωB97M-V missed our pass mark (tenfold, with differences under 50% off and 85% right in sign). No transition metal's rate was checked, nor the slowing at low pressure. These rates aren't in the simulation.", "HfCpCl3": {"fastest_at_400_°C": "HfCpCl3 → HfCl3 + Cp", "log10 of a ceiling on the calculated channels' forward rate per second at 200, 300 and 400 °C": {"ωB97M-V": [-28.7, -20.4, -14.6], "PBE0-D3(BJ)": [-27.5, -19.4, -13.7], "r²SCAN-D4": [-26.0, -18.2, -12.7], "ωB97M(2)": [-30.4, -21.8, -15.7], "CCSD(T)": [-29.0, -20.6, -14.7]}}, "(CH3)3CNH2": {"fastest_at_400_°C": "(CH3)3CNH2 → CH3C(CH3)NH2 + CH3", "log10 of a ceiling on the calculated channels' forward rate per second at 200, 300 and 400 °C": {"ωB97M-V": [-17.9, -11.6, -7.0], "PBE0-D3(BJ)": [-16.1, -9.9, -5.6], "r²SCAN-D4": [-13.8, -7.9, -3.9], "ωB97M(2)": [-18.6, -12.3, -7.6], "CCSD(T)": [-18.3, -11.8, -7.1]}}}}, "simulated_growth": {"about": "Simulated every 25 °C. Growth is the metal's atoms a nm² in the last cycle, and counts from 0.15. It's unlimited, as in chemical vapour deposition, if it's over 30 or if a dose of the precursor by itself still deposits over a quarter as much after 200 to 1,900 s of it, on the shared steps, which lack any traps or routes that this cycle's add. That deposit may then still be changing, by tenfold or more. What one reactant deposits otherwise is named at about that share, and etching is a net loss of the metal. Such rates assume an endless supply of gas. Self-limited growth needn't be saturated, since the cycle may clear the residues that stop a reactant by itself. A window is where growth is self-limited, the metal's share of the deposit is within 9 at.% of the film's, the precursor doesn't go on depositing with its residues, and no foreign solid is named. One is named only if it's favoured at the end of every dose (in unlimited growth, of the precursor's), among the elements and the incomplete set of compounds, nearly all binary, that were calculated. The face also has to hold over one atom a nm² of each of its foreign elements, even if only in whole ligands, so a solid may be favoured within a window too. Of several, the one that gains most for each of its atoms is named, though another may be more stable. Here a deposit with over 7 N for 6 Hf is off the film's composition too, since Hf3N4 would otherwise count as HfN. Wherever growth passed those tests as self-limited, up to five cycles were also run with the precursor's dose 100 times as long, and likewise with that of any co-reactant with Al or Zn. The precursor's part of a deposit is its metal, and that co-reactant's is all the rest. Unless that part was then under 4.5 atoms a nm², or under 7.5 times the usual growth, whole runs followed with the dose 10 and 100 times as long, and one that swings gives its mean. A rise from one length to the next is steep if each usual dose's length adds over 0.15 atoms a nm², and over a quarter of the usual growth. Growth doesn't count as self-limited where that part passes 45 atoms a nm² (80 for the precursor on a metal, with a co-reactant of Si or B, or with one of Al or Zn where the precursor alone deposits under 0.15) with or after a steep rise, even if it then levels off. Where the hundredfold dose gave under 45, but over 13.5 and over 22.5 times the usual growth, a dose 1,000 times as long was run too, which counts only if its own rise is steep. All those runs start from the clean face, which a longer dose can poison sooner, so a rise can be missed. The amounts are given up to 400 °C, and not for the further runs. All four functionals put every checked deposition from a halide, a carbonyl or RuO4 too far uphill, by about half of its enthalpy's mean size, so a lack of growth, or etching, may be false even where they agree.", "doubt": "On a nitride the model has only some of the states through which a real cycle may run, and the metal has to lose its halogens and organic ligands before it joins the film. That can decide the outcome, so a lack of growth may be false. In rev-vdW-DF2 a deposit of another composition grows at 625 to 650 °C, which doesn't count as the film. At 625 °C the solids gain 0.56 N for each Hf. Any metal from the precursor by itself grows at this compound face's rates, though it would soon cover the face, so such growth may be false. The precursor's carbon has no sink in the model's main runs, so any that stays shuts the face, and limits the growth by assumption. A lack of deposition by the precursor alone, or a window's upper end, is therefore no sign that it's stable. In the other limit, if its carbon can also become graphite with no barrier, which may be too easy, the precursor alone first goes on depositing at 575 °C in rev-vdW-DF2. Only bare C atoms and chains become graphite, so any other fragments can jam the face, and delay that by over 100 K.", "rev-vdW-DF2": {"outcomes": {"50 to 125 °C": "no growth of HfN", "150 to 225 °C": "no growth of HfN, with solid C favoured", "250 to 275 °C": "no growth of HfN, with solid HfC favoured", "300 to 575 °C": "no growth of HfN, with solid C favoured", "600 °C": "no growth of HfN, with solid C favoured; the precursor by itself deposits more if its residues can form HfC", "625 °C": "self-limited growth, off the film's composition, with solid C favoured; the precursor by itself deposits more if its residues can form HfC", "650 °C": "growth, off the film's composition, with solid C favoured; the deposit rises steeply with a longer dose of HfCpCl3, to several layers; the precursor by itself deposits more if its residues can form HfC"}, "°C": [100, 150, 200, 250, 300, 350, 400], "Hf in a cycle": [0, 0, 0, 0, 0, 0, 0], "N in a cycle": [0, 0, 0, 0, 0, 0, 0], "Hf from the precursor alone, with no sink for its carbon": [0, 0, 0, 0, 0, 0, 0], "Hf from the precursor alone, if its residues can form solids, and its carbon graphite, with no barrier": [0, 0, 0, 0, 0, 0, 0], "still_changing_in_the_last_cycle": "450 °C", "C left in broken ligands by its first dose": [6.9, 7.2, 5.3, 7.1, 8.1, 8.1, 8.1], "at_400_°C_where_the_cycles_give_no_growth": {"left_on_each_nm2": {"Hf(cyclo[CCHCHCHCH])Cl3*": 1.5, "CHCCH*": 0.1, "cyclo[CCHCHCHCH]*": 0.09}, "most_limiting_step": "(CH3)3CNH2* → (CH3)3CNH* + H*, in the dose and purge of (CH3)3CNH2. Its barrier on the bare face is 0.98 eV. Made ten times faster both ways, it raises the growth a few cycles later from 0.00017 to 0.0027, the most of 2 tried that pile up no residue. Over the last 20 of 200 more cycles the mean growth is 0.00093 with that haste, and 0.00017 without."}}, "r²SCAN+rVV10": {"outcomes": {"50 to 150 °C": "no growth of HfN", "175 °C": "no growth of HfN, with solid C favoured", "200 °C": "no growth of HfN, with solid HfC favoured", "225 to 625 °C": "no growth of HfN, with solid C favoured", "650 °C": "no growth of HfN, with solid C favoured; the precursor by itself deposits more if its residues can form HfC"}, "°C": [100, 150, 200, 250, 300, 350, 400], "Hf in a cycle": [0, 0, 0, 0, 0, 0, 0], "N in a cycle": [0, 0, 0, 0, 0, 0, 0], "Hf from the precursor alone, with no sink for its carbon": [0, 0, 0, 0, 0, 0, 0], "Hf from the precursor alone, if its residues can form solids, and its carbon graphite, with no barrier": [0, 0, 0, 0, 0, 0, 0], "C left in broken ligands by its first dose": [8.0, 7.7, 7.0, 8.0, 8.1, 8.1, 8.1], "at_400_°C_where_the_cycles_give_no_growth": {"left_on_each_nm2": {"Hf(cyclo[CCHCHCHCH])Cl3*": 1.5, "CHCCH*": 0.28, "cyclo[CCHCHCHCH]*": 0.055}, "most_limiting_step": "The face is still slowly filling with C, of which the doses remove less than they bring."}}, "optB88-vdW": {"outcomes": {"50 to 125 °C": "no growth of HfN", "150 °C": "no growth of HfN, with solid HfC favoured", "175 to 550 °C": "no growth of HfN, with solid C favoured", "575 to 600 °C": "no growth of HfN, with solid C favoured; the precursor by itself deposits more if its residues can form HfC", "625 °C": "self-limited growth, off the film's composition, with solid C favoured; the precursor by itself deposits more if its residues can form HfC", "650 °C": "self-limited growth, with solid C favoured; a dose converts or removes nearly all of the main solid within reach, so the amounts may depend on that assumed depth; the precursor by itself deposits more if its residues can form HfC"}, "°C": [100, 150, 200, 250, 300, 350, 400], "Hf in a cycle": [0, 0, 0, 0, 0, 0, 0], "N in a cycle": [0, 0, 0, 0, 0, 0, 0], "Hf from the precursor alone, with no sink for its carbon": [0, 0, 0, 0, 0, 0, 0], "Hf from the precursor alone, if its residues can form solids, and its carbon graphite, with no barrier": [0, 0, 0, 0, 0, 0, 0], "still_changing_in_the_last_cycle": "425 to 450 °C", "C left in broken ligands by its first dose": [7.5, 5.6, 6.1, 8.0, 8.1, 8.1, 8.1], "at_400_°C_where_the_cycles_give_no_growth": {"left_on_each_nm2": {"Hf(cyclo[CCHCHCHCH])Cl3*": 1.4, "CHCCH*": 0.33, "cyclo[CCHCHCHCH]*": 0.19, "CHCN*": 0.13}, "most_limiting_step": "(CH3)3CNH2* → (CH3)3CNH* + H*, in the dose and purge of (CH3)3CNH2. Its barrier on the bare face is 1.03 eV. Made ten times faster both ways, it raises the growth a few cycles later from 0.00065 to 0.004, the most of 4 tried that pile up no residue. Over the last 20 of 200 more cycles the mean growth is 0.0024 with that haste, and 0.00062 without."}}, "RPBE": {"outcomes": {"50 to 125 °C": "no growth of HfN", "150 to 550 °C": "no growth of HfN, with solid HfC favoured", "575 to 650 °C": "no growth of HfN, with solid HfC favoured; the precursor by itself deposits more if its residues can form HfC"}, "°C": [100, 150, 200, 250, 300, 350, 400], "Hf in a cycle": [0, 0, 0, 0, 0, 0, 0], "N in a cycle": [0, 0, 0, 0, 0, 0, 0], "Hf from the precursor alone, with no sink for its carbon": [0, 0, 0, 0, 0, 0, 0], "Hf from the precursor alone, if its residues can form solids, and its carbon graphite, with no barrier": [0, 0, 0, 0, 0, 0, 0], "still_changing_in_the_last_cycle": "550 to 625 °C", "C left in broken ligands by its first dose": [0.0073, 0.05, 0.23, 0.67, 1.4, 2.0, 3.6], "at_400_°C_where_the_cycles_give_no_growth": {"left_on_each_nm2": {"cyclo[CCHCHCHCH]*": 2.0, "Hf(cyclo[CCHCHCHCH])*": 0.49, "Hf*": 0.18, "C*": 0.1}, "most_limiting_step": "The face is still slowly filling with C, of which the doses remove less than they bring."}}, "rev-vdW-DF2, if every adsorbate crowds every other": {"50 to 175 °C": "no growth of HfN", "200 °C": "no growth of HfN, with solid HfC favoured", "225 to 300 °C": "no growth of HfN, with solid C favoured", "325 °C": "no growth of HfN, with solid HfC favoured", "350 to 425 °C": "no growth of HfN, with solid C favoured", "450 °C": "no growth of HfN, with solid HfC favoured", "475 to 575 °C": "no growth of HfN, with solid C favoured", "600 °C": "no growth of HfN, with solid C favoured; the precursor by itself deposits more if its residues can form HfC", "625 to 650 °C": "unlimited growth, with solid C favoured; the precursor by itself deposits more if its residues can form HfC"}, "rev-vdW-DF2, if a metal atom can join or leave the film with one halogen, as at a kink": {"50 to 125 °C": "no growth of HfN", "150 °C": "no growth of HfN, with solid HfC favoured", "175 to 225 °C": "no growth of HfN, with solid C favoured", "250 to 275 °C": "no growth of HfN, with solid HfC favoured", "300 to 550 °C": "no growth of HfN, with solid C favoured", "575 to 600 °C": "no growth of HfN, with solid C favoured; the precursor by itself deposits more if its residues can form HfC", "625 °C": "self-limited growth, with solid C favoured; the precursor by itself deposits more if its residues can form HfC", "650 °C": "growth, off the film's composition, with solid C favoured; the deposit rises steeply with a longer dose of HfCpCl3, to several layers; the precursor by itself deposits more if its residues can form HfC"}}, "one_simulated_cycle": {"about": "Cycle 100 of rev-vdW-DF2's simulation at 625 °C, on each nm². Only the largest amounts are given.", "doses": [{"dose": "HfCpCl3", "gases_given_off_less_taken_up": {"C2H2(g)": 3.1, "HfCpCl3(g)": -1.4, "HfCl4(g)": 0.99, "HCN(g)": 0.94, "H2(g)": 0.23, "HCl(g)": 0.0093}, "left_after_its_purge": {"Hf*": 6.8, "CHCN*": 3.1, "C2*": 1.1, "Cl*": 0.61, "CN*": 0.3, "C*": 0.075}, "change_in_solids": {"Hf(s)": 0.38}}, {"dose": "(CH3)3CNH2", "gases_given_off_less_taken_up": {"H2(g)": 26, "(CH3)3CNH2(g)": -22, "CH3C(CH3)NH(g)": 18, "CH3(g)": 3.8, "C2H2(g)": 3.3, "CH3C(CH2)CH3(g)": 2.3, "CH2CCH2(g)": 2.1}, "left_after_its_purge": {"Hf*": 6.8, "CHCN*": 4.0, "C2*": 0.45, "Cl*": 0.44, "CN*": 0.35, "C*": 0.079}, "change_in_solids": {"Hf(s)": -0.22, "HfN(s)": 0.21}}]}, "simulated_window_up_to_400_°C": {"rev-vdW-DF2": "none", "r²SCAN+rVV10": "none", "optB88-vdW": "none", "RPBE": "none", "agreement": "No functional has one.", "rev-vdW-DF2, if every adsorbate crowds every other": "none", "rev-vdW-DF2, if the steps whose tops weren't found have no barrier": "none", "rev-vdW-DF2, if a metal atom can join or leave the film with one halogen, as at a kink": "none"}}